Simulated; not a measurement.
{"formula": "Cs4SnS4", "space_group": "P4_2/nmc", "property": "orbital make-up of the electronic states", "method": {"name": "r²SCAN+rVV10, with Löwdin's projections of the states", "program": "our DFT code", "known_error": "In our tests on 61 crystals, our DFT code and VASP agreed within 0.05 eV on a centre and 1 point on a share nine times in ten, but another choice of orbitals often changes a share by 10 to 60% of itself, and typically moves a centre by 0.1 eV, or by 0.3 for an early metal's d and 0.7 for a metal's p."}, "notes": ["Our DFT code projects the states on free atoms' orbitals, made orthogonal by Löwdin's method, and our own script averages over energy, so counts and shares are approximate.", "A shell's centre is the mean energy of the middle 80% of its filled states, over all its element's atoms, and its marks are the means around their 10% and 90% points. Its count includes its share of the bonds, so a formally empty shell has one too.", "Energies are from the valence-band top, and states are counted down to −17 eV. A shell may have gaps between its marks, so its centre is a mean and needn't be a level. Weight in a distant band can pull a mark far out, and the centre too.", "The shares of the highest filled and the lowest empty state are means over any states that are degenerate with them. Those within 0.3 eV can differ, since a flatter band nearby can outweigh that state.", "The empty d shell of Cs isn't projected on, so the other atoms' shares take in part of that weight.", "These states are calculated without spin–orbit coupling, which would split Cs 5p and Sn 5p.", "The remaining notes are on the crystal's structure and ground state.", "The gap in r²SCAN+rVV10 is typically 20 to 30% too narrow, by our tests."], "caution": "Some of these results are doubtful; see the notes after them.", "structure": {"origin_choice": 2, "cell": {"a": 9.628, "c": 7.36}, "sites": [["Cs", "8g", 0.25, 0.0299, 0.6022], ["Sn", "2a", 0.75, 0.25, 0.75], ["S", "8g", 0.25, 0.5434, 0.0671]], "relaxed_in": "r²SCAN+rVV10", "starting_structure": "a calculated one from the Alexandria database"}, "values": {"filled_shells": {"Cs 5p": {"electrons_per_atom": 6.0, "centre_eV": -7.75, "lower_mark_eV": -8.1, "upper_mark_eV": -7.5}, "Sn 5s": {"electrons_per_atom": 1.1, "centre_eV": -7.66, "lower_mark_eV": -12.1, "upper_mark_eV": -5.3}, "Sn 5p": {"electrons_per_atom": 2.1, "centre_eV": null, "lower_mark_eV": null, "upper_mark_eV": -2.2}, "S 3p": {"electrons_per_atom": 5.1, "centre_eV": -0.87, "lower_mark_eV": -3.1, "upper_mark_eV": -0.1}}, "shares_within_0.3_eV_of_the_valence_band_top_percent": {"S 3p": 96, "the rest": 4}, "shares_within_0.3_eV_of_the_conduction_band_bottom_percent": {"S 3p": 31, "Sn 5s": 23, "Sn 5p": 1, "the rest": 45}, "shares_of_the_highest_filled_state_percent": {"S 3p": 96, "the rest": 3}, "shares_of_the_lowest_empty_state_percent": {"S 3p": 20, "Sn 5s": 11, "the rest": 69}}, "ground_state": {"method": "r²SCAN+rVV10", "program": "our DFT code", "energy_above_hull_meV_per_atom": 14, "magnetic_order": "none"}, "notes_on_the_results": {"notes": ["Part of Sn 5p lies far down, among the s bands, which pull its lower mark down to −11.0 eV, and can pull its centre too, which comes out at −5.01 eV, so neither is given as a value.", "The highest energy at which Cs 5p holds most of the states is −7.49 eV, and the next band begins 2.00 eV above that.", "The rest of the states lies in shells that aren't named, such as most elements' outer s, or in no orbital, as between the atoms. At the conduction-band bottom it is so large that the named shells are a poor description. Most metals' empty p shells aren't projected on, so their neighbours' counts and shares take in part of that weight.", "The remaining notes are on the crystal's structure and ground state.", "The crystal lies 14 meV per atom above another structure of this formula, one built by analogy with a form of Rb₄SnS₄, in space group P-43n."]}, "run_times": {"this_property": ["Our DFT code, r²SCAN+rVV10 single point with density of states (18 atoms, 36 k-points, 288-point k-mesh for the density of states): 38 s on 16 vCPUs (Intel Xeon)."]}}